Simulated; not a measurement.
{"formula": "LuCuS2", "space_group": "P3m1", "property": "spin–orbit splittings at the band edges", "method": {"name": "r²SCAN with spin–orbit coupling", "program": "dft", "known_error": "In our tests on 11 semiconductors with no atom heavier than tellurium, r²SCAN's split-off energies were typically 5% under the measured ones (in Carrier and Wei, arXiv:cond-mat/0403409), while its gaps are usually too narrow, and its spin splittings have had only one test against measurement (Sakano et al., arXiv:1205.3005)."}, "notes": ["The bands, and so the gap, were made self-consistent with spin–orbit coupling, with no atom moved.", "The remaining notes are on the crystal's structure and ground state.", "r²SCAN puts Cu's and Ag's filled d levels too high, so such a compound's gap is typically 0.6 to 1.1 eV too narrow, and can close."], "structure": {"cell": {"a": 3.839, "c": 6.069}, "sites": [["Lu", "1a", 0, 0, 0], ["Cu", "1b", "1/3", "2/3", 0.3935], ["S", "1b", "1/3", "2/3", 0.7696], ["S", "1c", "2/3", "1/3", 0.267]], "relaxed_in": "r²SCAN", "starting_structure": "a calculated one from the Materials Project"}, "values": {"r²SCAN_gap_without_the_coupling_eV": 1.63, "r²SCAN_gap_with_the_coupling_eV": 1.62, "valence_top_at": "Γ", "conduction_bottom_at": "L", "valence_spin_splitting_meV": 0, "valence_spin_splitting_coefficient_α_eV_Å": "under 0.05", "conduction_spin_splitting_meV": 0, "conduction_spin_splitting_coefficient_α_eV_Å": 0.1}, "ground_state": {"method": "r²SCAN", "program": "dft", "energy_above_hull_meV_per_atom": 0, "magnetic_order": "none"}, "notes_on_the_results": {"notes": ["Without the coupling, the valence edge at Γ has three levels within 162 meV. With it, the second pair of levels there lies 7.3 meV lower than the first, and the third 165 meV lower. The closest fit to one threefold level has a split-off energy of 11 meV. That doesn't count as a value, since unrelated levels can fit so small an energy by chance.", "Without the coupling, the conduction edge isn't a threefold level that lies clear of the other bands, so it gets no split-off energy.", "Spins at the valence edge: the band's two branches lie within 1 meV of each other. Near Γ they have no splitting that is linear in k, or one with a coefficient under 0.05 eV Å.", "Spins at the conduction edge: the band's two branches lie within 1 meV of each other. Near L they part by 2αk, with a linear coefficient α of 0.10 eV Å along [0 1 0] and next to nothing across it. The spins mix Rashba's pattern with Dresselhaus's. Their component along any one axis makes up at most 88% of their squared length, with each direction of k weighted by its splitting squared. By the same measure, Rashba's pattern makes up 46%. The points that are equivalent to it, or nearly, have other axes, and over them all the share is 47%."]}, "run_times": {"this_property": ["r²SCAN+SOC single point with band energies (4 atoms, 144 k-points, with a search for the band edges over many further k-points): 17 s on 4 vCPUs (AMD EPYC)."]}}